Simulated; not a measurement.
{"subject": "Segregation of Si in place of Cu to the metastable form of the coincidence interface of Al-terminated θ-CuAl2(001) with N-terminated WC-type TaN(0001)", "series": ["Guests in place of Cu at the metastable form of the coincidence interface of Al-terminated θ-CuAl2(001) with N-terminated WC-type TaN(0001), in which the guest changes", "Si in place of Cu at the interfaces of CuAl2 (θ phase), in which the other material or the faces that meet changes"], "method": "Plane-wave PAW r²SCAN, at a cutoff of 510 eV, with no spin–orbit coupling, zero-point energy or entropy. The periodic cell has 210 sites and one guest for every 1.08 nm² of the interface, 8.5 Å from its images. Its size is fixed, and its second interface, whose atoms are held, is 13.9 Å away across the CuAl2. The learned potential PET-MAD proposed forms at the interface from 41 starts. r²SCAN relaxed 10 of those forms, mostly the likeliest to be lowest. The perfect crystal, in a cell of 96 sites, was searched likewise. Throughout, the perfect crystal included, the guest replaces one Cu atom. It may prefer another sort of site, which isn't compared here. A guest beside a vacancy wasn't tried, and a large one may lie lower there. Nor was it tried on the sites of the TaN or inside that, where it may lie lower. Relaxations ran to 0.015 eV/Å, looser than the program's default, on 4 k-points with a Gaussian smearing of 0.25 eV. Each energy is a single point on 24 k-points, at a smearing of 0.15 eV, with a search for lower electronic states, extrapolated to no smearing. In those the program solves a few k-points and interpolates to the rest, which isn't its default, and the search's trials take a coarser mesh. The other cells' meshes are about as dense. The other methods are such single points on r²SCAN's lowest structures, scaled to their own volume of CuAl2: PBEsol (480 eV, lengths × 1.0011) and RPBE (480 eV, lengths × 1.0199). Neighbours are an element's atoms up to 1.25 times as far as its nearest. A Bader charge is left out where the program warned that the basins are ill-defined. A segregation energy is a form's energy less that of the guest's lowest form in the perfect crystal, so a negative one means that the interface binds it. Whether the guest would dissolve or precipitate isn't tested.", "known_errors": "In our tests on 6 cases at interfaces, twice the area moved the lowest segregation energy by 0.04 eV on average (8% of the mean size, and at most 0.11 eV), and the change in the work of separation by 0.07 eV on average (8% of the mean size, and at most 0.18 eV). Harder searches on other potentials found a form over 0.05 eV lower, in the bulk or at the interface, in none of 20 random cases, and on the faces in 4 of 20. None of those tests had a compound wire or SiO2. ", "lab_check": "Too few measurements could be compared to pass or fail our segregation energies at interfaces. Against the only one, a loosely measured enthalpy at Al's interface with Al₂O₃, r²SCAN bound the guest too weakly, by 57% of the measured size.", "clean_interface": {"method": "r²SCAN", "surface_cells_of_wire_and_partner": [3, 15], "angle_between_their_shortest_lattice_vectors_deg": 15.0, "wire_strain_percent": 0, "partner_principal_strains_percent": [0.1, -3.7], "wire_thickness_A": 13.9, "partner_thickness_A": 9.8, "wire_atoms_in_a_full_layer": 18, "wire_atoms_added_at_the_interface": 15, "wires_outer_layers": [{"atoms": 14, "spacing_from_the_partners_first_layer_A": 1.09}], "pairs_across_the_interface": {"Al-N": {"shortest_A": 1.87, "within_2.3_A": {"pairs_per_nm2": 38.9, "mean_A": 1.99}}, "Al-Ta": {"shortest_A": 2.94, "within_3.49_A": {"pairs_per_nm2": 38.9, "mean_A": 3.05}}, "Cu-N": {"shortest_A": 3.08}, "Cu-Ta": {"shortest_A": 4.49}}, "work_of_separation_J_m2": 5.51, "parted_face": "The faces keep the interface's own arrangement or number of atoms, so they aren't both perfect.", "work_of_adhesion_against_a_perfect_face_J_m2": 4.86, "work_of_parting_one_layer_within_the_wire_J_m2": 2.47, "found_by": "learned potentials' searches over translations and the number of the wire's formula units, with the lowest forms relaxed in r²SCAN. The orientation and termination were chosen, and the interface was kept sharp.", "antisites": "The clean interface already has Cu on or near sites of the crystal's Al (2.6 to 3.1 Å from the plane) and Al on a site of the crystal's Cu (3.6 Å from the plane). Sites here are named by their atoms in the clean cell. So a guest or vacancy in such an atom's place is really on the other sublattice, and its binding includes that antisite's removal, while the other element in its place restores the crystal's order."}, "doubts": ["Some of these results are doubtful; see the notes after them."], "in_the_perfect_crystal": [{"form": "in place of Cu", "r²SCAN": {"site_without_the_guest": {"neighbours": "2 Cu at a mean 2.40 Å and 8 Al at a mean 2.56 Å", "Voronoi_volume_A3": 12.1}, "guest_to_neighbours_A": {"Cu": [2.35, 2.36], "Al": [2.64, 2.64, 2.64, 2.64, 2.64, 2.64, 2.64, 2.64]}, "guest_Voronoi_volume_A3": 13.0, "largest_move_of_the_host_A": 0.09, "guest_Bader_charge_e": -2.14}}], "at_the_interface": [{"form": "in place of Cu, 2.5 Å from the plane", "such_places_per_nm2": 0.93, "r²SCAN": {"site_without_the_guest": {"neighbours": "4 Cu at a mean 2.69 Å and 6 Al at a mean 2.56 Å", "Voronoi_volume_A3": 13.6}, "guest_to_neighbours_A": {"Cu": [2.3, 2.6, 2.73], "Al": [2.55, 2.6, 2.62, 2.63, 2.71, 2.75]}, "guest_Voronoi_volume_A3": 14.2, "largest_move_of_the_host_A": 0.17, "guest_Bader_charge_e": -1.65, "segregation_energy_eV": -0.48}}, {"form": "in place of Cu, 2.7 Å from the plane", "such_places_per_nm2": 0.93, "r²SCAN": {"site_without_the_guest": {"neighbours": "1 Cu at a mean 2.46 Å and 8 Al at a mean 2.70 Å", "Voronoi_volume_A3": 14.8}, "guest_to_neighbours_A": {"Cu": [2.34], "Al": [2.56, 2.64, 2.71, 2.72, 2.77, 2.85, 2.9, 2.94, 3.05, 3.16]}, "guest_Voronoi_volume_A3": 15.4, "largest_move_of_the_host_A": 0.14, "segregation_energy_eV": -0.47}}, {"form": "in place of Cu, 2.6 Å from the plane", "such_places_per_nm2": 0.93, "r²SCAN": {"site_without_the_guest": {"neighbours": "5 Al at a mean 2.56 Å, 4 Cu at a mean 2.56 Å and 3 N at a mean 3.68 Å", "Voronoi_volume_A3": 13.7}, "guest_to_neighbours_A": {"Cu": [2.41, 2.42, 2.55, 2.57], "Al": [2.41, 2.52, 2.67, 2.74, 2.94], "N": [3.26, 3.88, 3.96]}, "guest_Voronoi_volume_A3": 14.0, "largest_move_of_the_host_A": 0.2, "guest_Bader_charge_e": -1.32, "segregation_energy_eV": -0.43}}, {"form": "in place of Cu, 2.9 Å from the plane (the roomiest site)", "such_places_per_nm2": 0.93, "r²SCAN": {"site_without_the_guest": {"neighbours": "7 Al at a mean 2.71 Å and 4 Cu at a mean 2.90 Å", "Voronoi_volume_A3": 16.6}, "guest_off_that_site_A": 0.49, "guest_to_neighbours_A": {"Cu": [2.51, 2.54, 2.57], "Al": [2.54, 2.74, 2.88, 2.93, 2.98, 2.99]}, "guest_Voronoi_volume_A3": 17.3, "largest_move_of_the_host_A": 0.1, "guest_Bader_charge_e": -0.93, "segregation_energy_eV": -0.36}}, {"form": "off its site, 2.3 Å from the plane, with one Cu site left empty 1.5 Å away", "such_places_per_nm2": 0.93, "r²SCAN": {"site_without_the_guest": {"neighbours": "6 Al at a mean 2.60 Å and 3 Cu at a mean 2.66 Å", "Voronoi_volume_A3": 16.2}, "guest_off_that_site_A": 1.51, "guest_to_neighbours_A": {"Cu": [2.29, 2.39, 2.67], "Al": [2.69, 2.74, 2.8, 2.94, 3.09, 3.12]}, "guest_Voronoi_volume_A3": 17.5, "largest_move_of_the_host_A": 0.39, "guest_Bader_charge_e": -0.59, "segregation_energy_eV": -0.25}}, {"form": "in place of Cu, 2.5 Å from the plane (the tightest site)", "such_places_per_nm2": 0.93, "r²SCAN": {"site_without_the_guest": {"neighbours": "6 Al at a mean 2.53 Å, 3 Cu at a mean 2.50 Å and 1 N at a mean 3.08 Å", "Voronoi_volume_A3": 12.8}, "guest_to_neighbours_A": {"Cu": [2.37, 2.42, 2.47], "Al": [2.44, 2.55, 2.57, 2.58, 2.98, 3.04], "N": [3.27, 3.97, 4.04]}, "guest_Voronoi_volume_A3": 13.8, "largest_move_of_the_host_A": 0.28, "guest_Bader_charge_e": -1.63, "segregation_energy_eV": -0.09}}], "lowest_form": {"segregation_energy_eV": {"r²SCAN": -0.48, "PBEsol": -0.46, "RPBE": -0.36}, "agreement": "The methods agree on the sign. In r²SCAN, PBEsol and RPBE the interface binds the guest. They span 0.12 eV, or 25% of the largest."}, "cohesion": {"method": "The cell is parted between its two materials by 13 Å of vacuum, with a dipole correction, and relaxed. The change in the work of separation is the guest's energy on the faces less that in its lowest form at the interface (Rice and Wang's measure), so a positive one strengthens it and a negative one embrittles it. This is ideal brittle parting, with no plasticity, and it matters only as far as the guest gathers there. r²SCAN relaxed 4 of the potential's forms on the faces. The two materials stay joined at the cell's second interface.", "lab_check": "This sort missed its lab check, of the sign of a guest's effect on adhesion. With the guest in the lowest form that counted on either face, r²SCAN (in some cases r²SCAN+rVV10) had the right sign in 12 of 13 cases where it lowers a measured adhesion, and in 6 of 11 where it raises one (3 of 11 before we found values on oxides' faces unsound, and stopped counting them). With the guest kept on the wire's face those were 9 of 13 and 9 of 11. Most of the measurements are loose, and a bare face can be far more reactive than a real one.", "doubts": ["Some of these results are doubtful; see the notes after them."], "with_the_guest_on_the_face_of_the_wire": {"form": "in place of Cu, 3.2 Å beneath the outermost plane of the face of CuAl2", "r²SCAN": {"site_without_the_guest": {"neighbours": "7 Al at a mean 2.50 Å and 1 Cu at a mean 2.47 Å", "Voronoi_volume_A3": 13.3}, "guest_off_that_site_A": 1.26, "guest_to_neighbours_A": {"Cu": [2.36, 2.45, 2.5], "Al": [2.46, 2.58, 2.6, 2.69, 2.76]}, "guest_Voronoi_volume_A3": 14.6, "largest_move_of_the_host_A": 1.94, "change_in_work_function_eV": -0.05}}, "with_the_guest_on_the_face_of_the_other_material": "No form there counted, so there's no value, though that parting may be the easier one.", "notes_on_the_results": {"doubts": ["Relaxed again without the guest, the host of the form on the CuAl2 ends in another form, 0.98 eV below the clean parted cell in r²SCAN. The guest's energies there count from that host. If it takes that form only once the guest has gone, they're too high by as much.", "A form on the faces that relaxed about 0.5 eV lower isn't counted, since in it the host slid or rebuilt.", "A form that counts on the faces moves three or more of the host's atoms by over 0.6 Å in this narrow cell, so its energy may depend on the coverage. ", "The host's moves on the faces count from a stored cell, which moves by up to 1.5 Å with no guest.", "The clean CuAl2 parts more easily within itself, so this isn't where the joint would break, and its own atoms may also gain by staying on the other face.", "So its faces are metastable, and the value of a guest that disturbs them is unsure by up to about 1.8 eV."]}}, "structure": {"about": "The lowest form at the interface, relaxed in r²SCAN, in Å, from the guest outwards. The interface is normal to z.", "cell": [[6.001, 6.001, 0.0], [-12.001, 6.001, 0.0], [1.547, -1.258, 23.651]], "atoms": "Si 0.00 0.00 0.00; Cu -1.77 0.69 -1.31; Al -0.61 -1.49 1.98; Cu -0.59 2.53 0.03; Al 1.51 0.49 2.06; Al 2.55 -0.59 -0.18; Al 0.21 -0.26 -2.61; Al -1.31 1.24 2.02; Cu 2.03 1.82 0.07; Al 0.61 -2.66 -0.28; Cu -2.04 -2.14 -0.33; N 1.08 -1.13 3.06; N 0.30 1.67 3.10; N -1.66 -0.30 3.10; Al 2.25 1.60 -2.43; Al 2.25 -2.31 1.98; Al -0.93 2.80 -2.49; Al 0.77 3.26 1.96; Al -3.05 2.44 -0.17; Al -2.76 -1.24 -2.61; Cu -4.04 0.03 -0.59; Al 1.30 3.74 -1.06; Al -0.90 -3.17 -2.57; Cu -1.84 0.76 -3.75; Al 3.18 -1.35 -2.60; N -0.93 -3.11 3.05; N 3.12 0.87 3.09; Cu 1.13 -2.25 -3.71; Ta -0.11 0.08 4.55; Al 3.40 -3.16 -0.28; N -2.50 2.48 3.08; Al 0.24 -4.27 1.94; Al 3.44 2.55 1.97; Al 4.29 -0.31 1.96; Al 4.57 1.27 -0.31; Al -1.98 3.98 1.95; Al -3.90 1.69 -2.60; Al -4.14 2.01 2.07; Al 0.21 1.71 -4.76; Al -0.88 -1.29 -4.96; Al 2.10 -0.13 -4.81; N 3.88 -1.92 3.05; N 1.88 -3.92 3.03; Cu 1.17 3.71 -3.61; Ta 0.67 -2.71 4.52; Ta 2.69 -0.72 4.53; Ta -2.14 -1.90 4.49; Ta 1.89 2.08 4.55; Al 2.09 -4.20 -2.59; N -3.73 -2.38 3.11; Cu 5.28 -1.29 -0.11; N -0.49 4.46 3.07; Ta -2.92 0.87 4.51; Ta -0.91 2.88 4.55; N -4.57 0.53 3.14; Cu 4.19 0.76 -3.65; Cu -2.91 4.91 -0.01; Al -2.84 4.76 -2.54; Al -5.86 1.74 -0.20; N 1.08 -1.12 5.96; Al -3.92 -0.23 -4.80; N -1.72 -0.31 5.96; N 0.28 1.69 5.99; Al 5.07 -3.09 1.93; Cu -4.79 3.79 -1.29; Al -2.78 2.80 -4.88; Al 3.08 -5.13 1.90; Al -6.05 0.10 2.05; Al -5.89 -0.21 -2.52; Al 3.20 2.76 -4.87; Cu -1.82 0.83 -6.15; Al 0.22 -4.23 -4.89; Cu -6.43 -0.82 -0.08; Al 5.13 -3.20 -2.51; Al 6.09 -0.24 -2.48; N 5.90 0.09 3.03; Ta 4.69 1.29 4.53; Ta 3.48 -3.52 4.50; Cu 1.12 -2.10 -6.27; Ta -4.90 -1.12 4.50; Al -0.87 4.65 -4.81; Al 3.07 -3.30 -5.04; N 3.09 0.89 5.97; N -0.93 -3.11 5.96; Ta -3.71 3.69 4.52; N -2.52 2.48 5.97; N -3.31 5.28 3.05; N -5.31 3.31 3.01; Al 5.06 -1.37 -4.76; Cu -4.83 3.77 -3.73; Cu 1.16 3.58 -6.14; Al 0.43 0.23 -7.19; Ta 5.49 -1.51 4.51; N 3.89 -1.91 5.94; N 1.88 -3.92 5.94; Al 7.36 0.55 -0.33; N -3.72 -2.31 5.96; Al 7.10 -1.11 1.89; Ta -0.12 0.09 7.43; Cu 4.22 0.84 -6.10; N -0.51 4.49 5.97; N -4.52 0.49 5.96; Ta -5.73 1.70 4.53; Al -2.79 -1.27 -6.97; Al -5.77 1.64 -4.79; Al 3.42 -1.29 -6.90; Al -1.00 2.94 -7.23; Ta 2.69 -0.71 7.41; Ta 0.68 -2.72 7.41; Ta 1.89 2.09 7.44; Ta -2.12 -1.91 7.42; Ta -0.91 2.89 7.44; N -7.34 1.28 3.01; Ta -2.92 0.88 7.44; Cu -7.95 0.77 -1.32; Al -0.78 -3.30 -7.49; N 5.89 0.09 5.95; Al 2.59 1.88 -7.88; Cu -4.78 3.68 -6.11; Al -3.61 2.01 -7.59; Ta 7.48 0.49 4.50; Cu -7.89 0.77 -3.77; Cu -1.68 0.65 -8.62; Ta 4.69 1.29 7.42; Ta 3.48 -3.52 7.39; N 4.68 -4.72 5.95; Ta -7.72 -0.32 4.51; N 1.08 -1.12 8.83; Ta -4.92 -1.11 7.43; Al -5.63 -0.22 -7.04; N 0.28 1.70 8.87; N -1.73 -0.31 8.87; Ta -3.71 3.68 7.41; Al 1.92 -3.21 -8.28; Cu 0.02 -1.44 -9.08; Cu 2.27 -0.53 -8.92; Ta 5.49 -1.51 7.41; Al 6.34 -0.14 -6.87; N 6.69 -2.70 5.95; N 3.09 0.89 8.84; N -0.92 -3.11 8.84; Cu 0.88 3.66 -8.68; Ta -5.72 1.69 7.42; Al 8.15 -0.22 -4.90; N -2.51 2.47 8.87; Al -2.97 4.91 -7.64; Cu -2.36 -2.08 -9.08; Cu 4.63 0.37 -8.60; N 3.88 -1.91 8.82; Cu -4.06 -0.18 -8.95; N 1.87 -3.91 8.82; N -3.72 -2.31 8.87; N -0.52 4.49 8.87; Cu -7.80 0.59 -6.17; N -4.52 0.49 8.87; Al -6.86 2.70 -6.99; Ta -0.10 0.10 10.34; Al 4.40 -2.12 -9.24; Al -1.06 2.61 -10.12; Ta 7.49 0.48 7.41; N 8.68 -0.71 5.95; N 5.89 0.09 8.85; Ta 2.67 -0.71 10.27; Ta 0.70 -2.71 10.30; Ta -7.71 -0.32 7.42; Cu -5.08 3.95 -8.56; Ta 1.88 2.07 10.34; Ta -2.12 -1.90 10.33; Ta -0.89 2.88 10.38; Ta -2.91 0.88 10.40; Al 1.14 0.52 -10.81; Cu -3.55 1.86 -10.17; Al -5.81 1.52 -9.17; N 4.68 -4.71 8.83; Al -2.00 -0.17 -10.92; Al 1.92 -2.23 -10.84; Ta 3.47 -3.50 10.24; N 6.67 -2.70 8.83; Al -1.16 -3.05 -10.93; Ta 4.70 1.26 10.33; Ta -4.91 -1.11 10.35; Ta -3.71 3.67 10.29; Cu 7.28 0.49 -8.98; Al 1.89 3.67 -10.92; Ta 5.45 -1.50 10.35; N 1.11 -1.11 11.69; N -1.66 -0.34 11.69; N 0.30 1.70 11.68; Ta -5.74 1.74 10.31; Cu -8.23 1.14 -8.59; N 3.09 0.84 11.73; N -0.90 -3.12 11.75; N -2.50 2.54 11.69; Al 5.47 0.11 -10.94; Al -6.42 -0.78 -10.51; N 3.80 -1.91 11.65; N 8.69 -0.72 8.84; N 1.91 -3.91 11.67; N -3.69 -2.36 11.71; N -4.63 0.52 11.65; Cu -5.69 3.33 -10.79; Al -3.70 5.29 -10.89; Ta 7.52 0.48 10.31; Ta -7.75 -0.30 10.33; N 5.97 0.12 11.74; N 4.61 -4.65 11.67; Al -7.78 1.56 -10.96; N 6.67 -2.65 11.63; N -8.04 -0.23 -11.75; N 8.67 -0.79 11.71"}, "notes_on_the_results": {"doubts": ["The clean interface is only metastable. "]}, "run_times": ["relaxations with the learned potential PET-MAD, which propose the guest's sites, 3 runs (96 to 210 atoms): 124 to 728 s each on 16 vCPUs (AMD EPYC, Intel Xeon).", "r²SCAN relaxation, 2 runs (96 atoms): 94 to 141 s each on 8 vCPUs (AMD EPYC, Intel Xeon).", "r²SCAN single point, with a search for lower electronic states, in the DFT code, 2 runs (96 atoms): 359 to 544 s each on 8 vCPUs (AMD EPYC, Intel Xeon).", "PBEsol stresses of the perfect crystal, for its lattice, in the DFT code (6 atoms): 51 s on 16 vCPUs (AMD EPYC).", "PBEsol single point, with a search for lower electronic states, in the DFT code, 2 runs (96 atoms): 186 to 436 s each on 8 vCPUs (Intel Xeon).", "RPBE stresses of the perfect crystal, for its lattice, in the DFT code (6 atoms): 49 s on 16 vCPUs (AMD EPYC).", "RPBE single point, with a search for lower electronic states, in the DFT code, 2 runs (96 atoms): 235 to 282 s each on 8 vCPUs (AMD EPYC, Intel Xeon).", "r²SCAN relaxation, 11 runs (210 atoms): 392 to 1,058 s each on 16 vCPUs (AMD EPYC, AMD EPYC 9755, Intel Xeon).", "r²SCAN relaxation, 9 runs (210 atoms): 15 to 45 s each on one H100.", "r²SCAN single point, with a search for lower electronic states, in the DFT code, 7 runs (210 atoms): 1,202 to 1,872 s each on 16 vCPUs (AMD EPYC, Intel Xeon).", "PBEsol single point, with a search for lower electronic states, in the DFT code (210 atoms): 690 s on 16 vCPUs (AMD EPYC).", "PBEsol single point, with a search for lower electronic states, in the DFT code, 2 runs (210 atoms): 39 to 62 s each on one H200.", "RPBE single point, with a search for lower electronic states, in the DFT code (210 atoms): 1,051 s on 16 vCPUs (Intel Xeon).", "RPBE single point, with a search for lower electronic states, in the DFT code, 2 runs (210 atoms): 31 to 64 s each on one H200.", "r²SCAN relaxation (210 atoms): 38 s on one H200.", "r²SCAN single point, with a search for lower electronic states, in the DFT code (210 atoms): 153 s on one H200.", "r²SCAN single point, with a search for lower electronic states, in the DFT code, 2 runs (210 atoms): 160 s each on one H100.", "PBEsol single point, with a search for lower electronic states, in the DFT code, 2 runs (210 atoms): 64 to 71 s each on one H100.", "RPBE single point, with a search for lower electronic states, in the DFT code, 2 runs (210 atoms): 68 to 73 s each on one H100."]}